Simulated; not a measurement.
{"formula": "ScFeNi2C", "space_group": "P4/mmm", "property": "relaxed structure and formation energy", "method": {"name": "r²SCAN", "program": "dft", "known_error": "On magnetic metals in our tests, it missed measured formation enthalpies by 0.08 eV per atom and volumes by 2% on average. Its competing phases and elements may have used any of our builds. Put on one zero, their energies agreed within 0.13 meV per atom in nine of ten, but about one magnetic run in fifty ended in another state."}, "notes": ["A learned potential took the relaxation's first steps, and DFT finished it. No distortion of lower symmetry was looked for, except any that an order of spins or orbitals brings, so the crystal may be unstable against one.", "The hull is built from a list of measured and predicted phases of these elements, in the same method. Most of those were relaxed by a learned potential and then loosely by DFT, which in a few left the potential's cell as it was.", "In our tests the cohesive energies of 22 transition metals missed by 0.4 eV per atom on average, and a compound carries its elements' errors in proportion.", "The states at the Fermi level are averaged over about 0.1 eV.", "Our list of phases has no other structure of this formula, so none was compared.", "r²SCAN puts the magnetic metals Cr, Fe and Co too low in energy beside many of their compounds, so one that has been made can seem unstable, most of all where that element is among its competing phases. In our tests, the formation energies of CoSb, Co₂P, Zr₂Co, HfCo₂, FeGe, FeSi and Cr₃Si lay about 0.1 to 0.2 eV per atom above measured ones, but those of Pt's alloys with Cr or Fe (CrPt₃, FePt, FePt₃ and Fe₃Pt) lay about as far below.", "r²SCAN can give a metal moments that are too large, or that the real one lacks, and can choose the wrong order."], "caution": "Some of these results are doubtful; see the notes after them.", "values": {"formation_energy_eV_per_atom": -0.205, "energy_above_hull_meV_per_atom": 138, "cohesive_energy_eV_per_atom": 5.33, "band_gap_eV": 0.0, "states_at_fermi_level_per_eV_per_atom": 0.51, "unenhanced_sommerfeld_coefficient_mJ_per_K2_per_mol_of_atoms": 1.19, "density_g_per_cm3": 6.67, "volume_Å3_per_atom": 11.46, "magnetic_order": "antiferromagnetic", "kind_of_order_is_decided_in_this_method": true, "net_moment_μB_per_formula_unit": 0.0, "dimensions_of_bonding": 3, "is_polar": false, "nearest_neighbours_Å": {"Fe–C": 1.92, "Ni–C": 1.93, "Sc–Ni": 2.72}, "neighbours": {"Sc": "8 Ni at 2.72 Å and 4 Fe at 2.73 Å [cuboctahedron]", "Fe": "2 C at 1.92 Å (180° apart), 8 Ni at 2.72 Å and 4 Sc at 2.73 Å", "Ni": "2 C at 1.93 Å (180° apart), 4 Sc at 2.72 Å, 4 Fe at 2.72 Å and 4 Ni at 2.73 Å", "C": "2 Fe at 1.92 Å and 4 Ni at 1.93 Å [CFe₂Ni₄ octahedron]"}, "shortest_distances_of_other_pairs_Å": {"Sc–Sc": 3.85, "Fe–Fe": 3.85}, "lowest_mixture_of_other_formulas": [{"formula": "Sc4Ni2C5", "space_group": "Pmm2", "share_of_atoms": 0.44, "formation_energy_eV_per_atom": -0.539, "structure_is_by_analogy": true}, {"formula": "FeNi", "space_group": "P4/mmm", "share_of_atoms": 0.36, "formation_energy_eV_per_atom": -0.105, "structure_is_from": "the Materials Project"}, {"formula": "ScNi2", "space_group": "Fd-3m", "share_of_atoms": 0.12, "formation_energy_eV_per_atom": -0.488, "structure_is_from": "the Materials Project"}, {"formula": "FeNi3", "space_group": "Pm-3m", "share_of_atoms": 0.08, "formation_energy_eV_per_atom": -0.13, "structure_is_from": "the Materials Project"}], "energy_above_that_mixture_meV_per_atom": 138}, "structure": {"cell": {"a": 3.86, "c": 3.847}, "sites": [["Sc", "1a", 0, 0, 0], ["Fe", "1c", 0.5, 0.5, 0], ["Ni", "2e", 0, 0.5, 0.5], ["C", "1d", 0.5, 0.5, 0.5]], "relaxed_in": "r²SCAN", "before_relaxation": {"source": "a calculated one from the Alexandria database", "space_group": "P4/mmm", "cell": {"a": 3.869, "c": 3.813}, "sites": [["Sc", "1a", 0, 0, 0], ["Fe", "1c", 0.5, 0.5, 0], ["Ni", "2e", 0, 0.5, 0.5], ["C", "1d", 0.5, 0.5, 0.5]]}}, "notes_on_the_results": {"notes": ["The formation energy is relative to hcp Sc (ferromagnetic in r²SCAN, unlike the real metal; the moments lower that metal by about 40 meV per Sc atom), ferromagnetic bcc Fe, ferromagnetic fcc Ni and graphite.", "Against the structure on which the magnetic orders were first compared, the lowest one's relaxation strains the crystal by up to 1.5%."]}, "run_times": {"relaxation_and_ground_state": ["The learned potential PET-OMat, first guess at the structure, which DFT may not use (5 atoms): 10 s on 4 vCPUs (Intel Xeon).", "r²SCAN single point, 18 runs: from 6 s (5 atoms, 700 k-points, light settings) to 24 s (10 atoms, 7×7×7 k-mesh, spin-polarised, light settings) on 4 vCPUs (AMD EPYC), summing to 4.0 min.", "r²SCAN single point, 4 runs (spin-polarised): from 10 s (10 atoms, 1,024 k-points) to 38 s (20 atoms, 512 k-points) on 16 vCPUs (AMD EPYC), summing to 75 s.", "r²SCAN relaxation (5 atoms, 640 k-points, spin-polarised, 6 steps): 16 s on 4 vCPUs (AMD EPYC).", "r²SCAN relaxation, 3 runs (spin-polarised): from 10 s (10 atoms, 384 k-points, 5 steps) to 38 s (20 atoms, 160 k-points, 6 steps) on 16 vCPUs (AMD EPYC), summing to 63 s.", "r²SCAN single point with band energies (10 atoms, 1,024 k-points, bands at 175 k-points, spin-polarised): 21 s on 16 vCPUs (AMD EPYC).", "Together these used 60 vCPU-minutes."]}}